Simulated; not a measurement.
{"formula": "IrPt3", "space_group": "P4/nmm", "property": "Bader charges", "method": {"name": "r²SCAN, with Bader's analysis of the density", "program": "our DFT code", "known_error": "In our tests on over 100 crystals, our DFT code's and VASP's mean charges of an element differed by 0.01 e in the median, and by about 0.3 e at most, in perchlorates, where our DFT code's match a calculation with all the electrons."}, "notes": ["Sites are numbered by element in the order of the structure's list, and are given only where an element's atoms differ by 0.05 e or more.", "A Bader charge is not an oxidation state: in a salt it's usually smaller, and in an alloy it also counts how the atoms share the space.", "Our own script averages the atoms' charges, and gives any maximum of the density on a bond between two like atoms of a non-metal or metalloid to those atoms.", "Electrons between the atoms, as in an electride, count as an atom's unless the density has a maximum there.", "The values leave out spin–orbit coupling."], "caution": "The crystal's structure or ground state is in some doubt; see the notes after the results.", "structure": {"origin_choice": 2, "cell": {"a": 2.757, "c": 15.803}, "sites": [["Ir", "2c", 0.25, 0.25, 0.0573], ["Pt", "2c", 0.25, 0.25, 0.3098], ["Pt", "2c", 0.25, 0.25, 0.5631], ["Pt", "2c", 0.25, 0.25, 0.8188]], "relaxed_in": "r²SCAN", "starting_structure": "a calculated one from the Alexandria database"}, "values": {"mean_charges_e": {"Ir": 0.1, "Pt": -0.03}, "charges_of_unlike_sites_e": {"Pt1": -0.03, "Pt2": 0.0, "Pt3": -0.07}, "mean_basin_volumes_Å3": {"Ir": 14.2, "Pt": 15.3}}, "ground_state": {"method": "r²SCAN", "program": "our DFT code", "energy_above_hull_meV_per_atom": 10, "magnetic_order": "none"}, "notes_on_the_results": {"notes": ["The remaining notes are on the crystal's structure and ground state.", "Learned potentials relaxed some other structures of this formula and put them higher, and DFT didn't calculate them, so one may still be lower."]}, "run_times": {"this_property": ["Our DFT code, r²SCAN single point with Bader charges (8 atoms, 784 k-points): 30 s on 4 vCPUs (AMD EPYC)."]}}